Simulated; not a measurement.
{"formula": "Zr3PtGa3", "space_group": "C2/m", "property": "Bader charges", "method": {"name": "r²SCAN, with Bader's analysis of the density", "program": "our DFT code", "known_error": "In our tests on over 100 crystals, our DFT code's and VASP's mean charges of an element differed by 0.01 e in the median, and by about 0.3 e at most, in perchlorates, where our DFT code's match a calculation with all the electrons."}, "notes": ["Sites are numbered by element in the order of the structure's list, and are given only where an element's atoms differ by 0.05 e or more.", "A Bader charge is not an oxidation state: in a salt it's usually smaller, and in an alloy it also counts how the atoms share the space.", "Our own script averages the atoms' charges, and gives any maximum of the density on a bond between two like atoms of a non-metal or metalloid to those atoms.", "Electrons between the atoms, as in an electride, count as an atom's unless the density has a maximum there.", "The values leave out spin–orbit coupling."], "structure": {"cell": {"a": 10.222, "b": 4.028, "c": 13.357, "beta": 108.81}, "sites": [["Zr", "4i", 0.0179, 0, 0.3744], ["Zr", "4i", 0.1091, 0, 0.9256], ["Zr", "4i", 0.2328, 0, 0.228], ["Pt", "4i", 0.2668, 0, 0.6176], ["Ga", "4i", 0.3701, 0, 0.462], ["Ga", "4i", 0.3864, 0, 0.9257], ["Ga", "4i", 0.4898, 0, 0.7753]], "relaxed_in": "r²SCAN", "starting_structure": "a calculated one from the Alexandria database"}, "values": {"mean_charges_e": {"Zr": 1.48, "Pt": -1.77, "Ga": -0.89}, "charges_of_unlike_sites_e": {"Zr1": 1.57, "Zr2": 1.34, "Zr3": 1.52, "Ga1": -0.17, "Ga2": -1.36, "Ga3": -1.13}, "mean_basin_volumes_Å3": {"Zr": 15.8, "Pt": 23.8, "Ga": 19.7}}, "ground_state": {"method": "r²SCAN", "program": "our DFT code", "energy_above_hull_meV_per_atom": 42, "magnetic_order": "none"}, "run_times": {"this_property": ["Our DFT code, r²SCAN single point with Bader charges (14 atoms, 400 k-points): 23 s on 16 vCPUs (AMD EPYC)."]}}